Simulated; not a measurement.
{"formula": "Rb2MnBr3Cl", "space_group": "Ama2", "property": "band gap", "method": {"name": "HSE06, without phonons or spin–orbit coupling", "program": "dft"}, "notes": ["Excitations within a partly filled d shell can absorb light far below this gap.", "The remaining notes are on the crystal's structure and ground state.", "r²SCAN+U+rVV10 can choose the wrong magnetic order, or give one to a crystal that really has none."], "caution": "The crystal's structure or ground state is in some doubt; see the notes after the results.", "structure": {"cell": {"a": 10.973, "b": 10.905, "c": 8.063}, "sites": [["Rb", "4a", 0, 0, 0], ["Rb", "4b", 0.25, 0.202, 0.4272], ["Mn", "4b", 0.25, 0.2861, 0.9366], ["Br", "4b", 0.25, 0.0782, 0.7981], ["Br", "8c", 0.0595, 0.2983, 0.1114], ["Cl", "4b", 0.25, 0.436, 0.7232]], "relaxed_in": "r²SCAN+U+rVV10 (U = 1.7 eV on Mn)", "starting_structure": "a calculated one, made by putting other elements into a structure from the Materials Project or the Crystallography Open Database and relaxing it with the learned potential PET-OMat"}, "values": {"band_gap_eV": 4.87, "gap_type": "direct", "valence_top_at": "Γ", "conduction_bottom_at": "Γ", "least_direct_gap_eV": 4.87, "sizes_of_the_largest_moments_within_atomic_spheres_μB": {"Mn": 4.34}}, "ground_state": {"method": "r²SCAN+U+rVV10", "program": "dft", "energy_above_hull_meV_per_atom": 43, "band_gap_eV": 4.17, "magnetic_order": "ferromagnetic", "kind_of_order_is_decided_in_this_method": false}, "notes_on_the_results": {"notes": ["Both edges belong to the majority spin.", "The remaining notes are on the crystal's structure and ground state.", "The magnetic order is undecided, since the lowest states are too close to rank with confidence.", "The gap depends on the order: in r²SCAN+U+rVV10 and on the same k-points, another state, with opposed spins and no net moment, has a gap that is 0.22 eV wider."], "on_the_method": {"known_error": "We have no test on such salts of divalent manganese, and in our tests on ten ionic halides without moments, to which it gave 4 to 6 eV, HSE06 was 1.1 to 2.6 eV narrower than the measured band gap."}}, "run_times": {"this_property": ["HSE06 single point with band energies (14 atoms, 16 k-points, bands at 3 k-points, spin-polarised): 60 s on 16 vCPUs (Intel Xeon)."]}}